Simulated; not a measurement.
{"formula": "PrTe2Se", "space_group": "Cmcm", "property": "band gap", "method": {"name": "HSE06, without phonons or spin–orbit coupling", "program": "our DFT code", "known_error": "In our tests HSE06 closed several narrow gaps, of up to 0.3 eV, and an optical one of 0.75 eV. A zero can also be false where the real crystal has a lower symmetry."}, "notes": ["The calculation keeps the crystal's symmetry, so it could miss a gap that needs orbitals or charges to order, or atoms to pair.", "The remaining notes are on the crystal's structure and ground state.", "Pr is calculated as trivalent, with its 4f electrons held in the core, so their moment and levels are left out. Its PAW file is pslibrary's, regenerated with an added f projector that was set by agreement with VASP.", "The ground state's values with spin–orbit coupling are our DFT code's without it, plus the changes that VASP finds in r²SCAN, since our DFT code can't add it with our PAW files that hold 4f electrons in the core."], "caution": "The crystal's structure or ground state is in some doubt; see the notes after the results.", "values": {"band_gap_eV": 0.0}, "structure": {"cell": {"a": 4.296, "b": 25.612, "c": 4.281}, "sites": [["Pr", "4c", 0, 0.1776, 0.25], ["Te", "4c", 0, 0.5737, 0.25], ["Te", "4c", 0, 0.9265, 0.25], ["Se", "4c", 0, 0.2954, 0.25]], "relaxed_in": "r²SCAN+rVV10", "starting_structure": "a calculated one from the Materials Project"}, "ground_state": {"method": "r²SCAN+rVV10", "program": "our DFT code", "energy_above_hull_meV_per_atom": 5, "band_gap_eV": 0.0, "band_gap_with_spin_orbit_eV": 0.0, "magnetic_order_without_4f_moments": "none"}, "notes_on_the_results": {"notes": ["The remaining notes are on the crystal's structure and ground state.", "The crystal lies 5 meV per atom above another structure of this formula, one from Alexandria in space group Cmcm too, with much the same sites.", "The lower structure of this formula is probably the crystal itself, calculated on other k-points, so the energy above the hull may be only their error."]}, "run_times": {"this_property": ["Our DFT code, HSE06 single point with band energies (8 atoms, 100 k-points, bands at 9 k-points): 3.9 min on 16 vCPUs (AMD EPYC)."]}}